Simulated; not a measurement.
{"series": "CFC(O)O*, on the clean faces of conductors", "what_changes": "the face", "about": "These values are gathered from the members' own records, and the series may have further members that aren't given here. A pair of members is compared in the methods that have both. The methods disagree on it if two put it in opposite orders, each by more than any stated margin, and it's otherwise too close to tell if one is within that margin. Signs are counted likewise. A percentage is null where the mean size is within the margin. Agreement between methods doesn't show that they're right.", "quantities": [{"quantity": "the energy of 2 H2O(g) + 2 CH4(g) + HF(g) → CFC(O)O* + 6.5 H2(g), in eV", "methods_and_checks": ["Plane-wave PAW DFT. rev-vdW-DF2 made the structures and vibrations, from starts that learned potentials proposed, and r²SCAN+rVV10, optB88-vdW and RPBE are single points on those structures. optB88-vdW is close kin to rev-vdW-DF2, so their agreement shows little, and RPBE has no dispersion, so it binds large fragments too weakly. A star marks what is adsorbed. Each fragment is alone in its cell on a clean face, where a film that grows is crowded and rough. Energies are electronic, with no zero-point energy unless they say so. Against 9 binding energies of H, O and small molecules on Ru, Rh and Ir, derived from measurements, the mean absolute error was 0.33 eV (29% of the mean size) in rev-vdW-DF2, 0.49 (43%) in r²SCAN+rVV10, 0.33 (29%) in optB88-vdW and 0.29 (25%) in RPBE. In rev-vdW-DF2, all of them were too strong. RPBE's error is mostly that of NH₃ and two alkanes, which it binds too weakly or not at all. In rev-vdW-DF2, 7 differences between them of over 0.2 eV (0.61 on average) were 25% off, and 100% had the right sign. So rev-vdW-DF2 missed our pass mark (0.2 eV and 25%, with differences under 50% off and 85% right in sign). Trends between faces are barely tested. No measured case had a halogen, a precursor or a large ligand, or was on Mo or a compound."], "members": [{"member": "Cu(111)", "rev-vdW-DF2": 5.22, "r²SCAN+rVV10": 5.4, "optB88-vdW": 5.05, "RPBE": 6.46}, {"member": "Ir(100)", "rev-vdW-DF2": 3.03, "r²SCAN+rVV10": 3.22, "optB88-vdW": 2.92, "RPBE": 4.37}, {"member": "Ir(111)", "rev-vdW-DF2": 3.68, "r²SCAN+rVV10": 3.92, "optB88-vdW": 3.57, "RPBE": 4.95}, {"member": "Rh(211)", "rev-vdW-DF2": 3.26, "r²SCAN+rVV10": 3.37, "optB88-vdW": 3.14, "RPBE": 4.82}, {"member": "Ru(0001)", "rev-vdW-DF2": 3.5, "r²SCAN+rVV10": 3.8, "optB88-vdW": 3.36, "RPBE": 4.76}], "agreement": {"margin": 0.05, "all methods but RPBE": {"on_each_member's_sign": {"agree": 5, "disagree": 0}, "on_each_pair's_order": {"agree": 10, "disagree": 0}}, "all methods": {"on_each_member's_sign": {"agree": 5, "disagree": 0}, "on_each_pair's_order": {"agree": 9, "disagree": 1}}, "r²SCAN+rVV10 against rev-vdW-DF2": {"on_each_member's_sign": {"agree": 5, "disagree": 0}, "on_each_pair's_order": {"agree": 10, "disagree": 0}, "mean_difference": 0.204, "mean_absolute_difference_as_percent_of_the_mean_size": 5.5, "mean_absolute_difference_in_changes_between_members_as_percent_of_their_mean_size": 9.2}, "optB88-vdW against rev-vdW-DF2": {"on_each_member's_sign": {"agree": 5, "disagree": 0}, "on_each_pair's_order": {"agree": 10, "disagree": 0}, "mean_difference": -0.13, "mean_absolute_difference_as_percent_of_the_mean_size": 3.5, "mean_absolute_difference_in_changes_between_members_as_percent_of_their_mean_size": 3.1}, "RPBE against rev-vdW-DF2": {"on_each_member's_sign": {"agree": 5, "disagree": 0}, "on_each_pair's_order": {"agree": 9, "disagree": 1}, "mean_difference": 1.33, "mean_absolute_difference_as_percent_of_the_mean_size": 35.7, "mean_absolute_difference_in_changes_between_members_as_percent_of_their_mean_size": 15.0}}}]}